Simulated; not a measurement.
{"formula": "NaTb(SO4)2·H2O", "space_group": "P3_121", "property": "second-order optical susceptibility", "method": {"name": "r²SCAN perturbation theory to third order, for the electrons at low frequency with the ions held", "program": "Our DFT code, with our own scripts for the figures over directions", "known_error": "In our tests on 17 crystals with gaps over 1.5 eV in r²SCAN, a main entry was typically 15% from the one measured with infrared light and at worst 3 times it, in NaNO₂, and small entries were far rougher."}, "notes": ["The response has local fields but no excitons, and keeps r²SCAN's own gap, which is about 6.7 eV on its k-mesh, though a mesh can miss the band edges.", "d is half of χ⁽²⁾, in Voigt's notation with x along a and z along c. Symmetry, and Kleinman's at low frequency, gives the entries that aren't listed, and all change sign in the inverted crystal.", "A powder's d is Kurtz and Perry's root mean square over orientations, which ignores phase matching. The largest d is a size, without its sign.", "Miller's ratio is the powder's d over the cube of the mean linear susceptibility.", "The groups that contain hydrogen are held in one orientation here. In a real crystal such groups often turn or are disordered, which can average their share of the effect away.", "The tests that give the known error had no compound of Tb.", "The remaining notes are on the crystal's structure and ground state.", "Tb is calculated as trivalent, with its 4f electrons held in the core, so their moment and levels are left out. Its PAW file is pslibrary's, regenerated with an added f projector that was set by agreement with VASP.", "Tb's filled 4f level can really lie above the anions' bands, and narrow the gap greatly.", "The gap in r²SCAN is usually too narrow, unless a real 4f level lies inside it."], "caution": "Some of these results are doubtful; see the notes after them.", "structure": {"cell": {"a": 6.848, "c": 12.687}, "sites": [["Na", "3a", 0.4733, 0, "1/3"], ["Tb", "3b", 0.4369, 0, "5/6"], ["H", "6c", 0.0425, 0.9506, 0.5432], ["S", "6c", 0.014, 0.4567, 0.4074], ["O", "3b", 0.0878, 0, "5/6"], ["O", "6c", 0.126, 0.3846, 0.9947], ["O", "6c", 0.1274, 0.6209, 0.8503], ["O", "6c", 0.1332, 0.6485, 0.3339], ["O", "6c", 0.1725, 0.414, 0.4682]], "relaxed_in": "r²SCAN", "starting_structure": "a calculated one from the Materials Project"}, "values": {"powder_d_pm_per_V": 0.0, "largest_d_with_pump_and_harmonic_polarised_alike_pm_per_V": 0.01, "light_polarised_for_that_d": "along a", "d_pm_per_V": {"d11": 0.01}, "refractive_indices_for_light_polarised": {"across c": 1.58, "along c": 1.636}, "miller_ratio_pm_per_V": 0.001}, "ground_state": {"method": "r²SCAN", "program": "our DFT code", "energy_above_hull_meV_per_atom": 0, "magnetic_order_without_4f_moments": "none"}, "notes_on_the_results": {"notes": ["A vibration at Γ is imaginary, at 143i cm⁻¹, so in r²SCAN the crystal would distort, unless zero-point motion or heat holds it. The values are for the structure as it stands."]}, "run_times": {"this_property": ["Our DFT code, r²SCAN DFPT Raman tensors and χ⁽²⁾ with their ground state (45 atoms, 18 k-points): 19 min on 16 vCPUs (AMD EPYC)."]}}